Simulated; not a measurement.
{"formula": "Pr5C2Cl9", "space_group": "P-1", "property": "infrared spectrum", "method": {"name": "r²SCAN, from the harmonic vibrations at Γ and the Born charges", "program": "our DFT code", "known_error": "In our tests of r²SCAN on 200 measured infrared and Raman lines of 41 crystals, half of the frequencies were within 1.6% and nine in ten within 7%, soft ones worst, but no intensity was compared with a measurement; none of those tests used our PAW files with 4f in the core."}, "notes": ["By symmetry, the optical modes are 45Ag, seen in Raman spectra alone; and 48Au, seen in infrared spectra alone.", "Only a few kinds of bond are examined in naming a mode's motion, so it may also stretch others.", "The lines are at their harmonic, transverse frequencies, and a negative one is imaginary. Stability away from Γ wasn't calculated. Intensities are areas, averaged over directions and for a mole of the formula as it's written. A relative one has the largest as 100, and is null where symmetry forbids the line. Only the main shares of the kinetic energy are given.", "The remaining notes are on the crystal's structure and ground state.", "Pr is calculated as trivalent, with its 4f electrons held in the core, so their moment and levels are left out. Its PAW file is pslibrary's, regenerated with an added f projector that was set by agreement with VASP.", "The gap of a halide in r²SCAN is typically 25 to 35% too narrow, by our tests."], "caution": "Some of these results are doubtful; see the notes after them.", "values": {"infrared_active_lines": 48, "strongest_line_cm-1": 555, "its_intensity_km_per_mol": 883, "total_intensity_km_per_mol": 5487, "highest_polar_longitudinal_frequency_cm-1": 1133, "lines": [{"frequency_cm-1": -16, "symmetry": "Au", "relative_intensity": 8, "raman_active": false, "kinetic_energy": "Cl 72%, Pr 27%"}, {"frequency_cm-1": 39, "symmetry": "Ag", "relative_intensity": null, "raman_active": true, "kinetic_energy": "Pr 63%, Cl 34%"}, {"frequency_cm-1": 41, "symmetry": "Au", "relative_intensity": 1, "raman_active": false, "kinetic_energy": "Pr 56%, Cl 44%"}, {"frequency_cm-1": 48, "symmetry": "Au", "relative_intensity": 0, "raman_active": false, "kinetic_energy": "Pr 66%, Cl 34%"}, {"frequency_cm-1": 49, "symmetry": "Ag", "relative_intensity": null, "raman_active": true, "kinetic_energy": "Pr 65%, Cl 33%"}, {"frequency_cm-1": 65, "symmetry": "Au", "relative_intensity": 8, "raman_active": false, "kinetic_energy": "Cl 58%, Pr 42%"}, {"frequency_cm-1": 65, "symmetry": "Ag", "relative_intensity": null, "raman_active": true, "kinetic_energy": "Pr 71%, Cl 27%"}, {"frequency_cm-1": 66, "symmetry": "Ag", "relative_intensity": null, "raman_active": true, "kinetic_energy": "Pr 80%, Cl 18%"}, {"frequency_cm-1": 70, "symmetry": "Ag", "relative_intensity": null, "raman_active": true, "kinetic_energy": "Pr 80%, Cl 19%"}, {"frequency_cm-1": 73, "symmetry": "Au", "relative_intensity": 0, "raman_active": false, "kinetic_energy": "Pr 63%, Cl 37%"}, {"frequency_cm-1": 75, "symmetry": "Ag", "relative_intensity": null, "raman_active": true, "kinetic_energy": "Pr 78%, Cl 22%"}, {"frequency_cm-1": 80, "symmetry": "Ag", "relative_intensity": null, "raman_active": true, "kinetic_energy": "Pr 82%, Cl 17%"}, {"frequency_cm-1": 81, "symmetry": "Au", "relative_intensity": 2, "raman_active": false, "kinetic_energy": "Pr 55%, Cl 45%"}, {"frequency_cm-1": 85, "symmetry": "Au", "relative_intensity": 2, "raman_active": false, "kinetic_energy": "Cl 66%, Pr 34%"}, {"frequency_cm-1": 87, "symmetry": "Au", "relative_intensity": 4, "raman_active": false, "kinetic_energy": "Cl 72%, Pr 28%"}, {"frequency_cm-1": 88, "symmetry": "Ag", "relative_intensity": null, "raman_active": true, "kinetic_energy": "Cl 74%, Pr 26%"}, {"frequency_cm-1": 89, "symmetry": "Au", "relative_intensity": 5, "raman_active": false, "kinetic_energy": "Pr 53%, Cl 46%"}, {"frequency_cm-1": 91, "symmetry": "Au", "relative_intensity": 10, "raman_active": false, "kinetic_energy": "Pr 54%, Cl 46%"}, {"frequency_cm-1": 93, "symmetry": "Ag", "relative_intensity": null, "raman_active": true, "kinetic_energy": "Pr 84%"}, {"frequency_cm-1": 97, "symmetry": "Au", "relative_intensity": 0, "raman_active": false, "kinetic_energy": "Cl 55%, Pr 44%"}, {"frequency_cm-1": 99, "symmetry": "Ag", "relative_intensity": null, "raman_active": true, "kinetic_energy": "Cl 52%, Pr 48%"}, {"frequency_cm-1": 100, "symmetry": "Au", "relative_intensity": 8, "raman_active": false, "kinetic_energy": "Cl 69%, Pr 31%"}, {"frequency_cm-1": 108, "symmetry": "Au", "relative_intensity": 6, "raman_active": false, "kinetic_energy": "Cl 72%, Pr 28%"}, {"frequency_cm-1": 110, "symmetry": "Au", "relative_intensity": 13, "raman_active": false, "kinetic_energy": "Pr 74%, Cl 24%"}, {"frequency_cm-1": 114, "symmetry": "Ag", "relative_intensity": null, "raman_active": true, "kinetic_energy": "Pr 59%, Cl 40%"}, {"frequency_cm-1": 114, "symmetry": "Ag", "relative_intensity": null, "raman_active": true, "kinetic_energy": "Cl 60%, Pr 39%"}, {"frequency_cm-1": 118, "symmetry": "Au", "relative_intensity": 10, "raman_active": false, "kinetic_energy": "Pr 50%, Cl 49%"}, {"frequency_cm-1": 119, "symmetry": "Ag", "relative_intensity": null, "raman_active": true, "kinetic_energy": "Pr 65%, Cl 35%"}, {"frequency_cm-1": 120, "symmetry": "Ag", "relative_intensity": null, "raman_active": true, "kinetic_energy": "Pr 73%, Cl 26%"}, {"frequency_cm-1": 121, "symmetry": "Ag", "relative_intensity": null, "raman_active": true, "kinetic_energy": "Pr 55%, Cl 44%"}, {"frequency_cm-1": 125, "symmetry": "Au", "relative_intensity": 13, "raman_active": false, "kinetic_energy": "Cl 54%, Pr 45%"}, {"frequency_cm-1": 126, "symmetry": "Ag", "relative_intensity": null, "raman_active": true, "kinetic_energy": "Cl 66%, Pr 34%"}, {"frequency_cm-1": 130, "symmetry": "Au", "relative_intensity": 0, "raman_active": false, "kinetic_energy": "Pr 71%, Cl 28%"}, {"frequency_cm-1": 131, "symmetry": "Ag", "relative_intensity": null, "raman_active": true, "kinetic_energy": "Pr 81%, Cl 18%"}, {"frequency_cm-1": 136, "symmetry": "Ag", "relative_intensity": null, "raman_active": true, "kinetic_energy": "Cl 69%, Pr 31%"}, {"frequency_cm-1": 136, "symmetry": "Au", "relative_intensity": 4, "raman_active": false, "kinetic_energy": "Pr 51%, Cl 49%"}, {"frequency_cm-1": 142, "symmetry": "Au", "relative_intensity": 9, "raman_active": false, "kinetic_energy": "Cl 81%, Pr 18%"}, {"frequency_cm-1": 145, "symmetry": "Ag", "relative_intensity": null, "raman_active": true, "kinetic_energy": "Pr 54%, Cl 45%"}, {"frequency_cm-1": 147, "symmetry": "Au", "relative_intensity": 6, "raman_active": false, "kinetic_energy": "Cl 63%, Pr 36%"}, {"frequency_cm-1": 150, "symmetry": "Au", "relative_intensity": 5, "raman_active": false, "kinetic_energy": "Cl 81%, Pr 19%"}, {"frequency_cm-1": 152, "symmetry": "Ag", "relative_intensity": null, "raman_active": true, "kinetic_energy": "Cl 91%"}, {"frequency_cm-1": 154, "symmetry": "Ag", "relative_intensity": null, "raman_active": true, "kinetic_energy": "Cl 81%, Pr 19%"}, {"frequency_cm-1": 155, "symmetry": "Ag", "relative_intensity": null, "raman_active": true, "kinetic_energy": "Cl 69%, Pr 31%"}, {"frequency_cm-1": 155, "symmetry": "Au", "relative_intensity": 5, "raman_active": false, "kinetic_energy": "Cl 80%, Pr 20%"}, {"frequency_cm-1": 163, "symmetry": "Au", "relative_intensity": 4, "raman_active": false, "kinetic_energy": "Cl 62%, Pr 38%"}, {"frequency_cm-1": 166, "symmetry": "Au", "relative_intensity": 17, "raman_active": false, "kinetic_energy": "Cl 75%, Pr 25%"}, {"frequency_cm-1": 166, "symmetry": "Ag", "relative_intensity": null, "raman_active": true, "kinetic_energy": "Cl 78%, Pr 22%"}, {"frequency_cm-1": 169, "symmetry": "Au", "relative_intensity": 13, "raman_active": false, "kinetic_energy": "Cl 78%, Pr 22%"}, {"frequency_cm-1": 170, "symmetry": "Ag", "relative_intensity": null, "raman_active": true, "kinetic_energy": "Cl 87%"}, {"frequency_cm-1": 170, "symmetry": "Au", "relative_intensity": 3, "raman_active": false, "kinetic_energy": "Cl 83%, Pr 17%"}, {"frequency_cm-1": 171, "symmetry": "Au", "relative_intensity": 6, "raman_active": false, "kinetic_energy": "Cl 62%, Pr 38%"}, {"frequency_cm-1": 173, "symmetry": "Ag", "relative_intensity": null, "raman_active": true, "kinetic_energy": "Cl 85%, Pr 15%"}, {"frequency_cm-1": 175, "symmetry": "Au", "relative_intensity": 35, "raman_active": false, "kinetic_energy": "Cl 82%, Pr 18%"}, {"frequency_cm-1": 177, "symmetry": "Ag", "relative_intensity": null, "raman_active": true, "kinetic_energy": "Cl 86%"}, {"frequency_cm-1": 180, "symmetry": "Au", "relative_intensity": 9, "raman_active": false, "kinetic_energy": "Cl 90%"}, {"frequency_cm-1": 180, "symmetry": "Ag", "relative_intensity": null, "raman_active": true, "kinetic_energy": "Cl 58%, Pr 42%"}, {"frequency_cm-1": 182, "symmetry": "Ag", "relative_intensity": null, "raman_active": true, "kinetic_energy": "Cl 91%"}, {"frequency_cm-1": 184, "symmetry": "Au", "relative_intensity": 5, "raman_active": false, "kinetic_energy": "Cl 85%"}, {"frequency_cm-1": 185, "symmetry": "Ag", "relative_intensity": null, "raman_active": true, "kinetic_energy": "Cl 91%"}, {"frequency_cm-1": 186, "symmetry": "Au", "relative_intensity": 1, "raman_active": false, "kinetic_energy": "Cl 90%"}, {"frequency_cm-1": 188, "symmetry": "Au", "relative_intensity": 10, "raman_active": false, "kinetic_energy": "Cl 92%"}, {"frequency_cm-1": 190, "symmetry": "Ag", "relative_intensity": null, "raman_active": true, "kinetic_energy": "Cl 87%"}, {"frequency_cm-1": 191, "symmetry": "Au", "relative_intensity": 6, "raman_active": false, "kinetic_energy": "Cl 92%"}, {"frequency_cm-1": 194, "symmetry": "Ag", "relative_intensity": null, "raman_active": true, "kinetic_energy": "Cl 83%, Pr 17%"}, {"frequency_cm-1": 199, "symmetry": "Ag", "relative_intensity": null, "raman_active": true, "kinetic_energy": "Cl 82%, Pr 18%"}, {"frequency_cm-1": 200, "symmetry": "Au", "relative_intensity": 2, "raman_active": false, "kinetic_energy": "Cl 69%, Pr 31%"}, {"frequency_cm-1": 203, "symmetry": "Ag", "relative_intensity": null, "raman_active": true, "kinetic_energy": "Cl 78%, Pr 21%"}, {"frequency_cm-1": 205, "symmetry": "Au", "relative_intensity": 11, "raman_active": false, "kinetic_energy": "Cl 88%"}, {"frequency_cm-1": 205, "symmetry": "Ag", "relative_intensity": null, "raman_active": true, "kinetic_energy": "Cl 73%, Pr 27%"}, {"frequency_cm-1": 209, "symmetry": "Au", "relative_intensity": 18, "raman_active": false, "kinetic_energy": "Cl 85%, Pr 15%"}, {"frequency_cm-1": 211, "symmetry": "Ag", "relative_intensity": null, "raman_active": true, "kinetic_energy": "Cl 90%"}, {"frequency_cm-1": 211, "symmetry": "Au", "relative_intensity": 9, "raman_active": false, "kinetic_energy": "Cl 81%, Pr 19%"}, {"frequency_cm-1": 215, "symmetry": "Au", "relative_intensity": 8, "raman_active": false, "kinetic_energy": "Cl 94%"}, {"frequency_cm-1": 217, "symmetry": "Au", "relative_intensity": 12, "raman_active": false, "kinetic_energy": "Cl 92%"}, {"frequency_cm-1": 221, "symmetry": "Ag", "relative_intensity": null, "raman_active": true, "kinetic_energy": "Cl 93%"}, {"frequency_cm-1": 223, "symmetry": "Au", "relative_intensity": 14, "raman_active": false, "kinetic_energy": "Cl 89%"}, {"frequency_cm-1": 225, "symmetry": "Ag", "relative_intensity": null, "raman_active": true, "kinetic_energy": "Cl 94%"}, {"frequency_cm-1": 227, "symmetry": "Ag", "relative_intensity": null, "raman_active": true, "kinetic_energy": "Cl 92%"}, {"frequency_cm-1": 235, "symmetry": "Ag", "relative_intensity": null, "raman_active": true, "kinetic_energy": "Cl 95%"}, {"frequency_cm-1": 241, "symmetry": "Au", "relative_intensity": 22, "raman_active": false, "kinetic_energy": "Cl 97%"}, {"frequency_cm-1": 255, "symmetry": "Au", "relative_intensity": 0, "raman_active": false, "kinetic_energy": "Cl 95%"}, {"frequency_cm-1": 457, "symmetry": "Au", "relative_intensity": 57, "raman_active": false, "kinetic_energy": "C 93%", "motion": "shifts C₂ groups"}, {"frequency_cm-1": 460, "symmetry": "Ag", "relative_intensity": null, "raman_active": true, "kinetic_energy": "C 93%", "motion": "shifts C₂ groups"}, {"frequency_cm-1": 480, "symmetry": "Au", "relative_intensity": 70, "raman_active": false, "kinetic_energy": "C 94%", "motion": "shifts C₂ groups"}, {"frequency_cm-1": 482, "symmetry": "Ag", "relative_intensity": null, "raman_active": true, "kinetic_energy": "C 94%", "motion": "shifts C₂ groups"}, {"frequency_cm-1": 555, "symmetry": "Au", "relative_intensity": 100, "raman_active": false, "kinetic_energy": "C 97%", "motion": "shifts C₂ groups"}, {"frequency_cm-1": 561, "symmetry": "Ag", "relative_intensity": null, "raman_active": true, "kinetic_energy": "C 98%", "motion": "turns C₂ groups"}, {"frequency_cm-1": 569, "symmetry": "Au", "relative_intensity": 67, "raman_active": false, "kinetic_energy": "C 97%", "motion": "turns C₂ groups"}, {"frequency_cm-1": 575, "symmetry": "Au", "relative_intensity": 1, "raman_active": false, "kinetic_energy": "C 99%", "motion": "turns C₂ groups"}, {"frequency_cm-1": 576, "symmetry": "Ag", "relative_intensity": null, "raman_active": true, "kinetic_energy": "C 99%", "motion": "turns C₂ groups"}, {"frequency_cm-1": 580, "symmetry": "Ag", "relative_intensity": null, "raman_active": true, "kinetic_energy": "C 96%", "motion": "shifts C₂ groups"}, {"frequency_cm-1": 1133, "symmetry": "Ag", "relative_intensity": null, "raman_active": true, "kinetic_energy": "C 100%", "motion": "stretches C–C"}, {"frequency_cm-1": 1133, "symmetry": "Au", "relative_intensity": 0, "raman_active": false, "kinetic_energy": "C 100%", "motion": "stretches C–C"}]}, "structure": {"cell": {"a": 8.578, "b": 8.668, "c": 12.06, "alpha": 84.41, "beta": 85.12, "gamma": 61.18}, "sites": [["Pr", "2i", 0.102, 0.2033, 0.5029], ["Pr", "2i", 0.1334, 0.7697, 0.7694], ["Pr", "2i", 0.2036, 0.1858, 0.9966], ["Pr", "2i", 0.2273, 0.429, 0.243], ["Pr", "2i", 0.3943, 0.9027, 0.2812], ["C", "2i", 0.1406, 0.1997, 0.3097], ["C", "2i", 0.1697, 0.1903, 0.1908], ["Cl", "1a", 0, 0, 0], ["Cl", "1f", 0.5, 0, 0.5], ["Cl", "2i", 0.0804, 0.8414, 0.2714], ["Cl", "2i", 0.1626, 0.3655, 0.7595], ["Cl", "2i", 0.1776, 0.5516, 0.0058], ["Cl", "2i", 0.2174, 0.8303, 0.5323], ["Cl", "2i", 0.2196, 0.46, 0.4777], ["Cl", "2i", 0.4007, 0.9053, 0.7766], ["Cl", "2i", 0.4573, 0.8274, 0.0524], ["Cl", "2i", 0.489, 0.4827, 0.7306]], "relaxed_in": "r²SCAN", "starting_structure": "a measured one from the Crystallography Open Database"}, "ground_state": {"method": "r²SCAN", "program": "our DFT code", "energy_above_hull_meV_per_atom": 0, "magnetic_order_without_4f_moments": "none"}, "notes_on_the_results": {"notes": ["The Born charges, as means over directions and each element's atoms, are 3.39 for Pr, −2.18 for C and −1.40 for Cl. A line's dipole needn't follow from the mean Born charges, since their principal values run from 2.39 to 5.19 for Pr, from −3.08 to −1.65 for C and from −2.70 to −0.52 for Cl.", "The lowest vibration at Γ, at 16i cm⁻¹, is too near zero to tell whether the crystal would distort."]}, "run_times": {"this_property": ["Our DFT code, r²SCAN DFPT Γ-point phonons, permittivity and Born charges with their ground state (32 atoms, 24 k-points, 144-point k-mesh for the field's response in a reduced basis): 57 min on 16 vCPUs (AMD EPYC)."]}}